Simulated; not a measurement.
{"formula": "FeVO4", "space_group": "Cmcm", "property": "relaxed structure and formation energy", "method": {"name": "r²SCAN+U (U = 2.5 eV on Fe and 1 eV on V)", "program": "dft", "known_error": "On oxides and halides with a U in our tests, it missed measured formation enthalpies by 0.03 eV per atom and volumes by 1% on average. Its competing phases and elements may have used any of our builds. Put on one zero, their energies agreed within 0.13 meV per atom in nine of ten, but about one magnetic run in fifty ended in another state."}, "notes": ["A learned potential took the relaxation's first steps, and DFT finished it. No distortion of lower symmetry was looked for, except any that an order of spins or orbitals brings, so the crystal may be unstable against one.", "The hull is built from a list of measured and predicted phases of these elements, in the same method. Most of those were relaxed by a learned potential and then loosely by DFT, which in a few left the potential's cell as it was.", "The energies of the metals with a U, and of O₂, F₂ and Cl₂, each have a shift that is fitted to measured formation enthalpies.", "A label such as O1 counts that element's sites, in the structure's order.", "The formation energy is relative to Fe's fitted energy, V's fitted energy and O₂'s fitted energy.", "Its gap is called direct or indirect in the zone of the magnetic cell, which is twice as large as the crystal's primitive cell and folds its bands.", "In our tests on oxides, the gap in r²SCAN with a U missed measured ones by 0.5 eV on average, and was about as often too wide as too narrow.", "r²SCAN+U can choose the wrong magnetic order, or give one to a crystal that really has none."], "values": {"formation_energy_eV_per_atom": -2.068, "energy_above_hull_meV_per_atom": 4, "band_gap_eV": 2.42, "gap_is_direct": true, "least_direct_gap_eV": 2.42, "density_g_per_cm3": 3.96, "volume_Å3_per_atom": 11.94, "magnetic_order": "antiferromagnetic", "kind_of_order_is_decided_in_this_method": true, "net_moment_μB_per_formula_unit": 0.0, "dimensions_of_bonding": 3, "is_polar": false, "nearest_neighbours_Å": {"V–O": 1.66, "Fe–O": 1.98}, "neighbours": {"Fe": "6 O (2 at 1.98 and 4 at 2.05 Å) [FeO₆ octahedron, angles 81 to 99°]", "V": "4 O (2 at 1.66 and 2 at 1.78 Å) [VO₄ tetrahedron]", "O1": "1 V at 1.66 Å and 1 Fe at 1.98 Å (V–O–Fe 132°)", "O2": "1 V at 1.78 Å and 2 Fe at 2.05 Å"}, "shortest_distances_of_other_pairs_Å": {"Fe–Fe": 3.1, "Fe–V": 3.33, "V–V": 3.89}, "lowest_mixture_of_other_formulas": [{"formula": "Fe2V4O13", "space_group": "P2_1/c", "share_of_atoms": 0.792, "formation_energy_eV_per_atom": -2.169, "structure_is_from": "the Materials Project"}, {"formula": "Fe2O3", "space_group": "R-3c", "share_of_atoms": 0.208, "formation_energy_eV_per_atom": -1.703, "structure_is_from": "the Materials Project"}], "energy_above_that_mixture_meV_per_atom": 4}, "measured": ["Measured at an unlisted temperature: a = 5.628 Å, b = 8.272 Å and c = 6.112 Å (Oka et al., Journal of Solid State Chemistry 123, 54, 1996; COD 1544379). The relaxed volume is 0.7% larger. In the measured cell, the relaxed fractional coordinates put every atom within 0.03 Å of its measured place.", "The measured magnetic order of its Fe atoms is antiferromagnetic, by magnetic measurements (quoted by Romero-Vázquez et al., Crystals, 2022).", "A real order can be non-collinear, or repeat over a longer distance than any of the few arrangements that are calculated.", "Measured on FeVO4 (phase I, P-1): band gap 2.1 eV.", "Measured on FeVO4 (P-1): density 3.65 g/cm³.", "Measured on FeVO4 (P-1): density 3.68 g/cm³.", "Measured on FeVO4 (phase not stated): density 3.65 g/cm³ (crystalline phase).", "Measured on FeVO4 (P-1): formation enthalpy -277.72 kcal/mol, or -2.0072 eV/atom (298 K).", "Measured on FeVO4 (P-1): formation enthalpy -277.72 kcal/mol (298 K).", "Measured on FeVO4 (P-1): optical gap 2.1 eV.", "Measured: volume 11.86 Å³/atom (diffraction)."], "structure": {"cell": {"a": 5.606, "b": 8.255, "c": 6.191}, "sites": [["Fe", "4a", 0, 0, 0], ["V", "4c", 0, 0.3573, 0.25], ["O", "8f", 0, 0.2382, 0.0341], ["O", "8g", 0.2363, 0.977, 0.25]], "relaxed_in": "r²SCAN+U (U = 2.5 eV on Fe and 1 eV on V)", "before_relaxation": {"source": "a measured one from the Crystallography Open Database", "space_group": "Cmcm", "cell": {"a": 5.628, "b": 8.272, "c": 6.112}, "sites": [["Fe", "4a", 0, 0, 0], ["V", "4c", 0, 0.3599, 0.25], ["O", "8f", 0, 0.2413, 0.0324], ["O", "8g", 0.2353, 0.9801, 0.25]]}}, "notes_on_the_results": {"notes": ["Through its 6 O, Fe shares edges with 2 Fe, and corners with 6 V. Through its 4 O, V shares corners with 6 Fe.", "Another structure of this formula, a measured one (COD 1525160) in space group P-1, lies 3 meV per atom below the crystal, which counts as a tie, and its volume is about 9% larger.", "The relaxed crystal is itself among the listed phases, one from the Materials Project, and the Materials Project or the COD lists a sample in its space group.", "Occupations of the d shells' natural orbitals, out of 1 for each spin, with U = 2.5 eV on Fe and 1 eV on V: Fe, majority 1.00, 0.99 × 3, 0.98 and minority 0.26, 0.24, 0.09 × 2, 0.07; V, 0.37, 0.33, 0.32, 0.29 × 2 in both spins."]}, "run_times": {"relaxation_and_ground_state": ["r²SCAN+U single point, 15 runs: from 6 s (12 atoms, 60 k-points, light settings) to 27 s (24 atoms, 32 k-points, spin-polarised, light settings) on 4 vCPUs (AMD EPYC), summing to 3.6 min.", "r²SCAN+U single point (24 atoms, 144 k-points, spin-polarised): 18 s on 16 vCPUs (Intel Xeon).", "r²SCAN+U relaxation (12 atoms, 60 k-points, spin-polarised, 7 steps): 16 s on 4 vCPUs (AMD EPYC).", "r²SCAN+U relaxation (24 atoms, 36 k-points, spin-polarised, 6 steps): 27 s on 16 vCPUs (Intel Xeon).", "r²SCAN+U single point with band energies, 2 runs (24 atoms, 144 k-points, spin-polarised): 16 s (bands at 14 k-points) and 26 s (bands at 72 k-points) on 16 vCPUs (AMD EPYC).", "Together these used 39 vCPU-minutes."]}}